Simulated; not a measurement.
{"formula": "Co2NiCuN", "space_group": "P4/mmm", "property": "electric field gradients and quadrupole couplings", "method": {"name": "r²SCAN", "program": "our DFT code", "known_error": "In our tests on 74 crystals, none a known magnet or with a U, 83 quadrupole couplings lay typically 10% from the measured ones, but small ones can be far off, and in four salts with nearly degenerate d orbitals Fe's Mössbauer splittings were mostly 1.6 to 3 times too large."}, "notes": ["The gradients are for atoms at rest. Vzz is the tensor's principal value of largest size. A coupling is the size of eQVzz/h, for the isotope's tabulated quadrupole moment Q (Stone, IAEA, INDC(NDS)-0833, 2021).", "The gradient at Ni is less sure than the known error says. In our repeats of gradients over 0.3 × 10²¹ V/m² that passed our other checks, our DFT code's and VASP's sizes differed by over a quarter at 17 of 48 sites of Ni and 12 of 44 of Ir, against 4% of all others.", "The gradients are those of the magnetic state, whose order, uneven filling of the orbitals or slight distortion can give a site a gradient or an asymmetry that the structure's symmetry forbids. Where it makes a site's atoms differ, the largest is given. An NQR line leaves out the hyperfine field of that order, which would split it.", "The remaining notes are on the crystal's structure and ground state.", "r²SCAN can give a metal moments that are too large, or that the real one lacks, and can choose the wrong order."], "caution": "Some of these results are doubtful; see the notes after them.", "structure": {"cell": {"a": 3.714, "c": 3.735}, "sites": [["Co", "2e", 0, 0.5, 0.5], ["Ni", "1a", 0, 0, 0], ["Cu", "1c", 0.5, 0.5, 0], ["N", "1b", 0, 0, 0.5]], "relaxed_in": "r²SCAN", "starting_structure": "a calculated one from the Alexandria database"}, "values": {"sites": {"Co": {"Vzz_1e21_V_per_m2": 4.92, "asymmetry": 0.47, "isotope": "59Co", "quadrupole_coupling_size_MHz": 50.0, "highest_NQR_line_MHz": 10.5}, "Ni": {"Vzz_1e21_V_per_m2": 4.51, "asymmetry": 0.0, "isotope": "61Ni", "quadrupole_coupling_size_MHz": 17.7, "highest_NQR_line_MHz": 8.83}, "Cu": {"Vzz_1e21_V_per_m2": 0.21, "asymmetry": 0.0, "Vzz_axis": "along c", "isotope": "63Cu", "quadrupole_coupling_size_MHz": 1.11, "highest_NQR_line_MHz": 0.555}, "N": {"Vzz_1e21_V_per_m2": 0.84, "asymmetry": 0.0, "isotope": "14N", "quadrupole_coupling_size_MHz": 0.417, "highest_NQR_line_MHz": 0.313}}}, "ground_state": {"method": "r²SCAN", "program": "our DFT code", "energy_above_hull_meV_per_atom": 68, "magnetic_order": "ferromagnetic"}, "notes_on_the_results": {"notes": ["At Cu, a coarser mesh of k-points changes the gradient by 6%.", "By Löwdin's projections, Cu's d orbitals hold 9.80 electrons, and dxy + dx²−y² − (dxz + dyz)/2 − dz² is +0.02, with z along the axis of Vzz. These counts move charge from anions to cations, so they compare only between sites with like neighbours, and to about 0.03 electron. A positive imbalance makes Vzz more positive, but uneven p orbitals, which aren't counted, often outweigh it.", "At Co, Ni and N, a coarser mesh of k-points may change the gradient by up to a quarter, or by 0.04 × 10²¹ V/m² where it is small."]}, "run_times": {"this_property": ["Our DFT code, r²SCAN single point with electric field gradients (5 atoms, 7,260 k-points, spin-polarised): 61 s on 16 vCPUs (Intel Xeon).", "Our DFT code, r²SCAN single point with electric field gradients (5 atoms, 3,456 k-points, spin-polarised): 1.8 min on 4 vCPUs (Intel Xeon).", "Our DFT code, r²SCAN single point (5 atoms, 2,048 k-points, spin-polarised): 63 s on 4 vCPUs (Intel Xeon).", "Together these used 28 vCPU-minutes."]}}